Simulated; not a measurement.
{"formula": "Ca2Pt4GaAl3", "space_group": "P-4m2", "property": "electric field gradients and quadrupole couplings", "method": {"name": "r²SCAN", "program": "dft", "known_error": "These runs use's own PAW data, which differ from the ground state's."}, "notes": ["The gradients are for atoms at rest. Vzz is the tensor's principal value of largest size. A coupling is the size of eQVzz/h, for the isotope's tabulated quadrupole moment Q (Stone, IAEA, INDC(NDS)-0833, 2021). A site's number counts its element's sites in the structure's order.", "Spin–orbit coupling is left out, which can move the gradients at and beside Pt. In our tests it moved some heavy elements' by next to nothing, and Bi's in Bi₂Se₃ by over half.", "At Ca, Ga, Al1 and Al2, a coarser mesh of k-points may change the gradient by up to a quarter, or by 0.04 × 10²¹ V/m² where it is small."], "caution": "Some of these results are doubtful; see the notes after them.", "structure": {"cell": {"a": 4.297, "c": 10.127}, "sites": [["Ca", "2g", 0, 0.5, 0.2475], ["Pt", "1a", 0, 0, 0], ["Pt", "1b", 0.5, 0.5, 0], ["Pt", "2g", 0, 0.5, 0.633], ["Ga", "1c", 0.5, 0.5, 0.5], ["Al", "1d", 0, 0, 0.5], ["Al", "2g", 0, 0.5, 0.875]], "relaxed_in": "r²SCAN", "starting_structure": "a calculated one from the Alexandria database"}, "values": {"sites": {"Ca": {"Vzz_1e21_V_per_m2": 1.22, "asymmetry": 0.22, "isotope": "43Ca", "quadrupole_coupling_size_MHz": 1.2, "highest_NQR_line_MHz": 0.256}, "Pt1": {"Vzz_1e21_V_per_m2": 17.1, "asymmetry": 0.0, "Vzz_axis": "along c"}, "Pt2": {"Vzz_1e21_V_per_m2": 16.8, "asymmetry": 0.0, "Vzz_axis": "along c"}, "Pt3": {"Vzz_1e21_V_per_m2": -3.94, "asymmetry": 0.35, "Vzz_axis": "along c (towards a neighbouring Al)"}, "Ga": {"Vzz_1e21_V_per_m2": 0.46, "asymmetry": 0.0, "isotope": "69Ga", "quadrupole_coupling_size_MHz": 1.92, "highest_NQR_line_MHz": 0.959}, "Al1": {"Vzz_1e21_V_per_m2": -0.25, "asymmetry": 0.0, "isotope": "27Al", "quadrupole_coupling_size_MHz": 0.887, "highest_NQR_line_MHz": 0.266}, "Al2": {"Vzz_1e21_V_per_m2": -1.46, "asymmetry": 0.02, "isotope": "27Al", "quadrupole_coupling_size_MHz": 5.19, "highest_NQR_line_MHz": 1.56}}}, "ground_state": {"method": "r²SCAN", "program": "dft", "energy_above_hull_meV_per_atom": 13, "magnetic_order": "none"}, "notes_on_the_results": {"notes": ["At Pt3, a coarser mesh of k-points changes the gradient by 6%.", "By Löwdin's projections in the DFT code, Pt1's d orbitals hold 9.10 electrons, and dxy + dx²−y² − (dxz + dyz)/2 − dz² is −0.10, with z along the axis of Vzz; Pt2's d orbitals hold 9.10 electrons, and dxy + dx²−y² − (dxz + dyz)/2 − dz² is −0.10, with z along the axis of Vzz; Pt3's d orbitals hold 9.08 electrons, and dxy + dx²−y² − (dxz + dyz)/2 − dz² is +0.03, with z along the axis of Vzz. These counts move charge from anions to cations, so they compare only between sites with like neighbours, and to about 0.03 electron. A positive imbalance makes Vzz more positive, but uneven p orbitals, which aren't counted, often outweigh it.", "The gradient at Pt1, Pt2 and Pt3 is what is left of large parts that cancel.", "We haven't compared a gradient at Pt1, Pt2 and Pt3 with measurement, so the known error doesn't cover it."]}, "run_times": {"this_property": ["r²SCAN single point with electric field gradients (10 atoms, 2,250 k-points): 3.4 min on 4 vCPUs (Intel Xeon).", "r²SCAN single point with electric field gradients on a coarser k-mesh as a check (10 atoms, 968 k-points): 79 s on 4 vCPUs (Intel Xeon).", "r²SCAN single point (10 atoms, 486 k-points): 27 s on 4 vCPUs (AMD EPYC).", "Together these used 21 vCPU-minutes."]}}